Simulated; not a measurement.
{"formula": "LiClO4", "space_group": "Pnma", "property": "electronic permittivity and Born charges", "method": {"name": "HSE06 perturbation theory, with the ions held, on the structure from r²SCAN", "program": "dft", "known_error": "In our tests of HSE06 on 19 crystals without moments, the electronic permittivity was typically 2% from the measured one, and at worst 35% too low."}, "notes": ["The indices and the reflectance, at normal incidence, hold well below the gap and above the vibrations, and the polarisability is by Clausius and Mossotti's relation. A single permittivity is a mean over directions, and the single index and the reflectance follow from the mean electronic permittivity. The principal indices are listed lowest first, and the birefringence is their spread.", "Tensors have x along a and y in the plane of a and b, and a Born tensor is that of the atom at its site's listed position, with a row for each direction of the field. An element's sites are numbered in the structure's order.", "The remaining notes are on the crystal's structure and ground state.", "The gap in r²SCAN is typically 20 to 30% too narrow, by our tests."], "caution": "Some of these results are doubtful; see the notes after them.", "values": {"electronic_permittivity": 2.27, "refractive_index": 1.51, "principal_refractive_indices": [1.506, 1.506, 1.51], "birefringence": 0.004, "reflectance_below_the_gap": 0.041, "electronic_polarisability_Å3_per_formula_unit": 5.03, "electronic_permittivity_tensor": [[2.27, 0, 0], [0, 2.27, 0], [0, 0, 2.28]], "born_charges_e": [{"site": "Li", "mean": 1.27, "tensor": [[1.34, -0.17, 0.06], [0.11, 1.18, 0.19], [0.04, -0.11, 1.29]]}, {"site": "Cl", "mean": 3.48, "tensor": [[3.42, 0, -0.06], [0, 3.51, 0], [0.21, 0, 3.52]]}, {"site": "O1", "mean": -1.18, "tensor": [[-0.88, 0, 0.5], [0, -0.84, 0], [0.42, 0, -1.83]]}, {"site": "O2", "mean": -1.24, "tensor": [[-2.08, 0, 0.04], [0, -0.91, 0], [-0.06, 0, -0.73]]}, {"site": "O3", "mean": -1.16, "tensor": [[-0.9, -0.33, -0.27], [-0.35, -1.47, -0.51], [-0.3, -0.5, -1.13]]}]}, "structure": {"cell": {"a": 8.653, "b": 6.776, "c": 4.826}, "sites": [["Li", "4a", 0, 0, 0], ["Cl", "4c", 0.1823, 0.25, 0.4642], ["O", "4c", 0.1301, 0.25, 0.7487], ["O", "4c", 0.3508, 0.25, 0.4545], ["O", "8d", 0.128, 0.0746, 0.3274]], "relaxed_in": "r²SCAN", "starting_structure": "a measured one from the Crystallography Open Database"}, "ground_state": {"method": "r²SCAN", "program": "dft", "energy_above_hull_meV_per_atom": 64, "magnetic_order": "none"}, "notes_on_the_results": {"notes": ["The structure's stability wasn't tested in HSE06. In r²SCAN a vibration at Γ is imaginary, at 103i cm⁻¹.", "The remaining notes are on the crystal's structure and ground state.", "Learned potentials relaxed some other structures of this formula and put them higher, and DFT didn't calculate them, so one may still be lower."]}, "run_times": {"this_property": ["HSE06 single point (24 atoms, 12 k-points): 12 s on 16 vCPUs (Intel Xeon).", "HSE06 DFPT permittivity and Born charges with their ground state (24 atoms, 12 k-points, further k-points of its own for the field's response): 52 s on 16 vCPUs (AMD EPYC).", "Together these used 17 vCPU-minutes."]}}